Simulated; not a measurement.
{"formula": "Y3Zn2Al", "space_group": "P4/mmm", "property": "orbital make-up of the electronic states", "method": {"name": "r²SCAN, with Löwdin's projections of the states", "program": "our DFT code", "known_error": "In our tests on 61 crystals, our DFT code and VASP agreed within 0.05 eV on a centre and 1 point on a share nine times in ten, but another choice of orbitals often changes a share by 10 to 60% of itself, and typically moves a centre by 0.1 eV, or by 0.3 for an early metal's d and 0.7 for a metal's p."}, "notes": ["Our DFT code projects the states on free atoms' orbitals, made orthogonal by Löwdin's method, and our own script averages over energy, so counts and shares are approximate.", "A shell's centre is the mean energy of the middle 80% of its filled states, over all its element's atoms, and its marks are the means around their 10% and 90% points. Its count includes its share of the bonds, so a formally empty shell has one too.", "In our tests against measurement (in arXiv:1505.05245 and arXiv:2007.11150), r²SCAN put the d states of Zn and Cd 1.6 to 3.2 eV too high.", "Energies are from the Fermi level, and states are counted down to −17 eV. A shell may have gaps between its marks, so its centre is a mean and needn't be a level. Weight in a distant band can pull a mark far out, and the centre too.", "Densities of states are of both spins, and are converged to about 5%, except beside narrow peaks and in dips. Those at the Fermi level are averaged over about 0.1 eV, so beside a steep edge they take in its tail.", "The rest of the states lies in shells that aren't named, such as most elements' outer s, or in no orbital, as between the atoms. Most metals' empty p shells aren't projected on, so their neighbours' counts and shares take in part of that weight.", "The d shell of Y is wide enough to take in part of the neighbours' states, so its weight in the filled states and at the Fermi level can be too high."], "values": {"filled_shells": {"Y 4d": {"electrons_per_atom": 2.4, "centre_eV": -1.77, "lower_mark_eV": -4.7, "upper_mark_eV": -0.2}, "Zn 3d": {"electrons_per_atom": 9.9, "centre_eV": -7.18, "lower_mark_eV": -7.3, "upper_mark_eV": -7.1}, "Al 3p": {"electrons_per_atom": 2.4, "centre_eV": -1.95, "lower_mark_eV": -4.7, "upper_mark_eV": -0.5}}, "states_at_the_fermi_level_per_eV_per_atom": 0.72, "mean_states_per_eV_per_atom_in_ranges_from_the_fermi_level": {"−1.5 to 0 eV": 0.67, "−0.3 to 0 eV": 0.76, "0 to 0.3 eV": 0.64, "0 to 1.5 eV": 0.69}, "shares_at_the_fermi_level_percent": {"Y 4d": 75, "Al 3p": 7, "Zn 3d": 1, "the rest": 17}, "states_at_the_fermi_level_per_eV_per_atom_of_its_element": {"Y 4d": 1.09, "Zn 3d": 0.022, "Al 3p": 0.3}}, "structure": {"cell": {"a": 3.559, "c": 10.846}, "sites": [["Y", "1a", 0, 0, 0], ["Y", "2g", 0, 0, 0.328], ["Zn", "2h", 0.5, 0.5, 0.163], ["Al", "1d", 0.5, 0.5, 0.5]], "relaxed_in": "r²SCAN", "starting_structure": "a calculated one from the Alexandria database"}, "ground_state": {"method": "r²SCAN", "program": "our DFT code", "energy_above_hull_meV_per_atom": 6, "magnetic_order": "none"}, "notes_on_the_results": {"notes": ["Within 1.5 eV of the Fermi level the density of states, per eV and atom and averaged over about 0.1 eV, is highest (1.39) at +1.45 eV. Within 1.5 eV of the Fermi level it is lowest (0.31) at +0.80 eV."]}, "run_times": {"this_property": ["Our DFT code, r²SCAN single point with density of states (6 atoms, 400 k-points, 1,944-point k-mesh for the density of states): 22 s on 4 vCPUs (AMD EPYC)."]}}